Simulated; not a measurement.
{"formula": "MgZrZn4", "space_group": "P6/mmm", "property": "orbital make-up of the electronic states", "method": {"name": "r²SCAN, with Löwdin's projections of the states", "program": "our DFT code", "known_error": "In our tests on 61 crystals, our DFT code and VASP agreed within 0.05 eV on a centre and 1 point on a share nine times in ten, but another choice of orbitals often changes a share by 10 to 60% of itself, and typically moves a centre by 0.1 eV, or by 0.3 for an early metal's d and 0.7 for a metal's p."}, "notes": ["Our DFT code projects the states on free atoms' orbitals, made orthogonal by Löwdin's method, and our own script averages over energy, so counts and shares are approximate.", "A shell's centre is the mean energy of the middle 80% of its filled states, over all its element's atoms, and its marks are the means around their 10% and 90% points. Its count includes its share of the bonds, so a formally empty shell has one too.", "In our tests against measurement (in arXiv:1505.05245 and arXiv:2007.11150), r²SCAN put the d states of Zn and Cd 1.6 to 3.2 eV too high.", "Energies are from the Fermi level, and states are counted down to −17 eV. A shell may have gaps between its marks, so its centre is a mean and needn't be a level. Weight in a distant band can pull a mark far out, and the centre too.", "Densities of states are of both spins, and are converged to about 5%, except beside narrow peaks and in dips. Those at the Fermi level are averaged over about 0.1 eV, so beside a steep edge they take in its tail."], "caution": "Some of these results are doubtful; see the notes after them.", "values": {"filled_shells": {"Zr 4d": {"electrons_per_atom": 4.1, "centre_eV": -1.95, "lower_mark_eV": -5.7, "upper_mark_eV": -0.4}, "Zn 3d": {"electrons_per_atom": 10.0, "centre_eV": -7.47, "lower_mark_eV": -7.9, "upper_mark_eV": -7.0}}, "states_at_the_fermi_level_per_eV_per_atom": 0.3, "mean_states_per_eV_per_atom_in_ranges_from_the_fermi_level": {"−1.5 to 0 eV": 0.47, "−0.3 to 0 eV": 0.33, "0 to 0.3 eV": 0.29, "0 to 1.5 eV": 0.29}, "shares_at_the_fermi_level_percent": {"Zr 4d": 49, "Zn 3d": 2, "the rest": 49}, "states_at_the_fermi_level_per_eV_per_atom_of_its_element": {"Zr 4d": 0.89, "Zn 3d": 0.009}}, "structure": {"cell": {"a": 4.32, "c": 6.224}, "sites": [["Mg", "1a", 0, 0, 0], ["Zr", "1b", 0, 0, 0.5], ["Zn", "4h", "1/3", "2/3", 0.2644]], "relaxed_in": "r²SCAN", "starting_structure": "a guess, made by putting other elements into another crystal's structure, and relaxing or resizing it with learned potentials"}, "ground_state": {"method": "r²SCAN", "program": "our DFT code", "energy_above_hull_meV_per_atom": 0, "magnetic_order": "none"}, "notes_on_the_results": {"notes": ["Within 1.5 eV of the Fermi level the density of states, per eV and atom and averaged over about 0.1 eV, is highest (0.72) at −1.05 eV. It stays above half of that from −1.88 to −0.28 eV, which reaches beyond those 1.5 eV. Within 1.5 eV of the Fermi level it is lowest (0.21) at +1.15 eV.", "The rest of the states lies in shells that aren't named, such as most elements' outer s, or in no orbital, as between the atoms. At the Fermi level it is so large that the named shells are a poor description. Most metals' empty p shells aren't projected on, so their neighbours' counts and shares take in part of that weight."]}, "run_times": {"this_property": ["Our DFT code, r²SCAN single point with density of states (6 atoms, 600 k-points, 3,564-point k-mesh for the density of states): 29 s on 4 vCPUs (AMD EPYC)."]}}